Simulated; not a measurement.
{"formula": "Cs3NaPb4", "space_group": "Cmcm", "property": "elastic stiffness", "method": {"name": "r²SCAN, from the stresses under strains of about 1% with the atoms relaxed, at 0 K", "program": "dft", "known_error": "In our tests of r²SCAN on semiconductors and insulators without moments, the bulk modulus was typically 6% from the measured one (167 crystals), and the shear modulus 4%, mostly too high (57)."}, "notes": ["The constants are the independent ones, in Voigt's notation, with x along a and y in the plane of a and b.", "The first three moduli are a polycrystal's, as Hill's means of Reuss's and Voigt's bounds, and they give the sound speeds and the Debye temperature. The hydrostatic bulk modulus is a single crystal's, in the limit of zero pressure. The minimum conductivity is Cahill's estimate of what vibrations alone would carry in the same solid fully disordered, at high temperature, and isn't the crystal's.", "An elastically stable crystal can still have unstable vibrations.", "The values leave out spin–orbit coupling."], "caution": "The crystal's structure or ground state is in some doubt; see the notes after the results.", "values": {"bulk_modulus_GPa": 11.5, "shear_modulus_GPa": 5.9, "young_modulus_GPa": 15.1, "poisson_ratio": 0.28, "elastically_stable": true, "elastic_constants_GPa": {"C11": 20.6, "C12": 6.3, "C13": 5.6, "C22": 20.2, "C23": 10.0, "C33": 19.5, "C44": 5.9, "C55": 6.1, "C66": 5.1}, "density_g_per_cm3": 5.72, "hydrostatic_bulk_modulus_GPa": 11.5, "bulk_modulus_bounds_GPa": [11.5, 11.5], "shear_modulus_bounds_GPa": [5.8, 6.0], "universal_anisotropy_index": 0.18, "bulk_over_shear_modulus": 1.96, "young_moduli_along_x_y_z_GPa": [18.2, 14.5, 14.2], "linear_compressibilities_along_x_y_z_per_TPa": [33.1, 24.8, 29.1], "longitudinal_sound_speed_km_per_s": 1.84, "transverse_sound_speed_km_per_s": 1.01, "mean_sound_speed_km_per_s": 1.13, "debye_temperature_K": 94, "minimum_lattice_thermal_conductivity_W_per_m_K": 0.17}, "structure": {"cell": {"a": 7.416, "b": 17.507, "c": 11.175}, "sites": [["Cs", "4c", 0, 0.2373, 0.25], ["Cs", "8f", 0, 0.3885, 0.5548], ["Na", "4a", 0, 0, 0], ["Pb", "8f", 0, 0.1715, 0.6137], ["Pb", "8g", 0.2179, 0.9528, 0.25]], "relaxed_in": "r²SCAN", "starting_structure": "a measured one from the Crystallography Open Database"}, "ground_state": {"method": "r²SCAN", "program": "dft", "energy_above_hull_meV_per_atom": 0, "magnetic_order": "none"}, "notes_on_the_results": {"notes": ["The remaining notes are on the crystal's structure and ground state.", "Spin–orbit coupling narrows the gap in r²SCAN little, if at all. In our tests on such compounds of Pb, Bi or Po, that gap was typically 20 to 30% narrower than HSE06's, which may itself be too wide."]}, "run_times": {"this_property": ["r²SCAN relaxation in a fixed cell for the elastic constants, 7 runs (16 atoms, 72 k-points): from 22 s (2 steps) to 74 s (5 steps) on 16 vCPUs (Intel Xeon), summing to 6.6 min.", "r²SCAN single point for the elastic constants (16 atoms, 72 k-points): 51 s on 4 vCPUs (Intel Xeon).", "Together these used 1.8 vCPU-hours."]}}